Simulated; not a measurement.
{"formula": "YTa3O9", "space_group": "P2_1/m", "property": "quasiparticle band gap", "method": {"name": "G₀W₀ from r²SCAN, without phonons or spin–orbit coupling, but for the values that name the coupling", "program": "dft", "known_error": "In our tests on 47 oxides of early transition metals, G₀W₀ from r²SCAN was nearly always too wide: by 0.3 eV on average against ten band gaps, and by 1.2 against 37 edges of absorption. With Ti, V or Cr that is probably partly because our basis is incomplete."}, "notes": ["For the gap with spin–orbit coupling, each band edge is moved as the coupling moves it in r²SCAN.", "Excitons absorb light below this gap: by some tens of meV in a covalent semiconductor, by up to several tenths of an eV in an oxide, and by 1 to 4 eV where molecular ions or separate groups, such as NO₂⁻ or VO₄³⁻, hold them.", "The DFT code gives the quasiparticle levels, and our own scripts extrapolate them in plane waves and k-points and interpolate them onto a denser mesh of k-points.", "Coordinates of k are in the reciprocal axes of the conventional cell."], "caution": "The crystal's structure or ground state is in some doubt; see the notes after the results.", "values": {"band_gap_eV": 5.25, "gap_type": "indirect", "valence_top_at": "Γ", "conduction_bottom_at": "zone-boundary point k = (0, 0, 0.5)", "least_direct_gap_eV": 5.38, "least_direct_gap_at": "Γ", "numerical_error_eV": 0.08, "quasiparticle_weight_at_valence_top": 0.75, "quasiparticle_weight_at_conduction_bottom": 0.81, "gap_between_the_same_states_in_r²SCAN_eV": 3.91, "gap_between_the_same_states_with_bare_exchange_eV": 14.0, "band_gap_with_spin_orbit_eV": 5.2, "least_direct_gap_with_spin_orbit_eV": 5.33}, "structure": {"cell": {"a": 5.261, "b": 7.449, "c": 8.221, "beta": 92.45}, "sites": [["Y", "2e", 0.034, 0.25, 0.4351], ["Ta", "2a", 0, 0, 0], ["Ta", "4f", 0.4724, 0.0076, 0.6978], ["O", "2e", 0.0994, 0.25, 0.979], ["O", "2e", 0.3357, 0.25, 0.6546], ["O", "2e", 0.4232, 0.25, 0.3126], ["O", "4f", 0.148, 0.5641, 0.7844], ["O", "4f", 0.2589, 0.5428, 0.467], ["O", "4f", 0.3254, 0.556, 0.1196]], "relaxed_in": "r²SCAN", "starting_structure": "a calculated one from the Materials Project"}, "ground_state": {"method": "r²SCAN", "program": "dft", "energy_above_hull_meV_per_atom": 1, "band_gap_eV": 3.91, "band_gap_with_spin_orbit_eV": 3.86, "magnetic_order": "none"}, "notes_on_the_results": {"notes": ["On 24 k-points, with the screening and the empty bands cut off at 100 eV, G₀W₀'s gap is an unconverged 4.94 eV. Extrapolating the mesh, from 12 and 24 points, changes that by 0.00 eV. Extrapolating the basis, by runs with harder PAW files and cutoffs of up to 260 eV on a coarser mesh, and by a remainder that is fitted to higher cutoffs in small cells, changes it by +0.30 eV. An edge lies between the mesh's points, where the correction is interpolated. The numerical error is about ±0.08 eV, mostly from the basis.", "The remaining notes are on the crystal's structure and ground state.", "Learned potentials relaxed some other structures of this formula and put them higher, and DFT didn't calculate them, so one may still be lower."]}, "run_times": {"this_property": ["G₀W₀@r²SCAN quasiparticle energies with their ground state, 3 runs (26 atoms): from 36 s (12 k-points, 835 bands, 100 eV screening cutoff) to 1.8 min (24 k-points, 835 bands, 100 eV screening cutoff) on 16 vCPUs, summing to 3.5 min.", "G₀W₀@r²SCAN quasiparticle energies with their ground state, 3 runs (26 atoms, 2 k-points): from 19 s (835 bands, 100 eV screening cutoff) to 82 s (1,695 bands, 165 eV screening cutoff) on 4 vCPUs (AMD EPYC), summing to 2.4 min.", "r²SCAN single point with band energies (26 atoms, 36 k-points, bands at 11 k-points): 14 s on 4 vCPUs (Intel Xeon 6975P-C).", "r²SCAN+SOC single point with band energies (26 atoms, 36 k-points, with a search for the band edges over many further k-points): 20 s on 16 vCPUs (Intel Xeon 6975P-C).", "Together these used 72 vCPU-minutes."]}}